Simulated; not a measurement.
{"formula": "Cs2HfMo3O12", "space_group": "C2/c", "property": "elastic stiffness", "method": {"name": "r²SCAN, from the stresses under strains of about 1% with the atoms relaxed, at 0 K", "program": "dft", "known_error": "In our tests of r²SCAN on semiconductors and insulators without moments, the bulk modulus was typically 6% from the measured one (167 crystals), and the shear modulus 4%, mostly too high (57)."}, "notes": ["The constants are the independent ones, in Voigt's notation, with x along a and y in the plane of a and b.", "The first three moduli are a polycrystal's, as Hill's means of Reuss's and Voigt's bounds, and they give the sound speeds and the Debye temperature. The hydrostatic bulk modulus is a single crystal's, in the limit of zero pressure. The minimum conductivity is Cahill's estimate of what vibrations alone would carry in the same solid fully disordered, at high temperature, and isn't the crystal's.", "An elastically stable crystal can still have unstable vibrations.", "The values leave out spin–orbit coupling.", "The remaining notes are on the crystal's structure and ground state.", "In a wide-gap oxide of Ti, V, Nb, Ta, Mo or W, the gap in r²SCAN is typically 0 to 15% below the measured edge of absorption, by our tests."], "structure": {"cell": {"a": 19.428, "b": 6.985, "c": 10.799, "beta": 105.45}, "sites": [["Cs", "8f", 0.1665, 0.4666, 0.0649], ["Hf", "4a", 0, 0, 0], ["Mo", "4e", 0, 0.6129, 0.25], ["Mo", "8f", 0.1305, 0.096, 0.32], ["O", "8f", 0.0105, 0.2407, 0.8928], ["O", "8f", 0.0741, 0.4688, 0.2691], ["O", "8f", 0.0764, 0.1395, 0.4316], ["O", "8f", 0.0807, 0.0983, 0.1514], ["O", "8f", 0.1657, 0.1305, 0.8534], ["O", "8f", 0.2032, 0.2476, 0.3469]], "relaxed_in": "r²SCAN", "starting_structure": "a measured one from the Crystallography Open Database"}, "values": {"bulk_modulus_GPa": 24.7, "shear_modulus_GPa": 12.9, "young_modulus_GPa": 32.9, "poisson_ratio": 0.28, "elastically_stable": true, "elastic_constants_GPa": {"C11": 36.6, "C12": 8.7, "C13": 24.3, "C22": 31.6, "C23": 22.1, "C33": 76.6, "C44": 23.0, "C55": 12.1, "C66": 7.1, "C15": 0.3, "C25": -3.2, "C35": -6.0, "C46": -2.7}, "density_g_per_cm3": 4.35, "hydrostatic_bulk_modulus_GPa": 21.0, "bulk_modulus_bounds_GPa": [21.0, 28.3], "shear_modulus_bounds_GPa": [11.3, 14.4], "universal_anisotropy_index": 1.7, "bulk_over_shear_modulus": 1.91, "young_moduli_along_x_y_z_GPa": [28.3, 24.9, 49.8], "linear_compressibilities_along_x_y_z_per_TPa": [21.6, 27.1, -1.14], "longitudinal_sound_speed_km_per_s": 3.1, "transverse_sound_speed_km_per_s": 1.72, "mean_sound_speed_km_per_s": 1.92, "debye_temperature_K": 212, "minimum_lattice_thermal_conductivity_W_per_m_K": 0.5}, "ground_state": {"method": "r²SCAN", "program": "dft", "energy_above_hull_meV_per_atom": 0, "magnetic_order": "none"}, "notes_on_the_results": {"notes": ["The remaining notes are on the crystal's structure and ground state.", "The crystal's relaxation began in space group Cc with 36 atoms in the primitive cell, and ended within 0.03 Å of the higher symmetry of space group C2/c."]}, "run_times": {"this_property": ["r²SCAN relaxation in a fixed cell for the elastic constants, 9 runs (36 atoms, 36 k-points): from 32 s (1 step) to 4.1 min (6 steps) on 16 vCPUs (Intel Xeon), summing to 22 min."]}}